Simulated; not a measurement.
{"fragment": "PF2", "formula": "PF2", "face": "NiSi₂(111)", "about": "Part of a network of reactions for the thermal atomic layer deposition of NiSi2 on itself. The slab was cut from the crystal at rev-vdW-DF2's lattice (a = 5.437 Å), and is 10.9 Å thick, with its lowest 50% of atoms held and Si outermost. In rev-vdW-DF2 it had the lowest surface energy of 18 endings of 9 low-index faces that aren't polar, each in its smallest cell, at chemical potentials midway between those of the film's equilibria with its two neighbouring solids. In rev-vdW-DF2's tests of this slab with Cl, CO and an adatom, a finer k-mesh than the energies' moved an energy of adsorption by up to 0.02 eV (2.5%), a wider cell (where the site was the same) by 0.009 eV (1.1%), and more held layers by 0.01 eV (1.2%), where the percentages are of those energies' mean size.", "method": "Plane-wave PAW DFT. rev-vdW-DF2 made the structures and vibrations, from starts that learned potentials proposed, and r²SCAN+rVV10, optB88-vdW and RPBE are single points on those structures. optB88-vdW is close kin to rev-vdW-DF2, so their agreement shows little, and RPBE has no dispersion, so it binds large fragments too weakly. A star marks what is adsorbed. Each fragment is alone in its cell on a clean face, where a film that grows is crowded and rough. Energies are electronic, with no zero-point energy unless they say so. The slab is Ni36Si72, with its lowest 54 atoms held, in a cell of 1.15 nm² by 27.5 Å, with a dipole correction. Its k-mesh is 2×2 shifted for structures and 3×3 shifted for energies, which are extrapolated from a Gaussian smearing of 0.2 eV. Each energy had a search for lower electronic states. rev-vdW-DF2's also tested for a magnet, and the other methods have spin only where it found one. Free molecules and solids were relaxed in rev-vdW-DF2 too, in cells and meshes of their own, and each method has one cutoff for them and the slab. Atoms count as bonded within 1.22 times the sum of their covalent radii plus 0.1 Å, and hollows of different stacking aren't told apart. Wavenumbers are with the slab held still, so by the reduced mass the stretch of a bond to one of its atoms is too low, by up to about half where that atom is much the lighter.", "search": "The learned potential PET-MAD relaxed 112 starts, which were made by docking it at random sites. It then tried 64 changes to the lowest. Another learned potential relaxed 144 more starts. DFT relaxed 5 of the proposed structures.", "known_errors": ["Against 9 binding energies of H, O and small molecules on Ru, Rh and Ir, derived from measurements, the mean absolute error was 0.33 eV (29% of the mean size) in rev-vdW-DF2, 0.49 (43%) in r²SCAN+rVV10, 0.33 (29%) in optB88-vdW and 0.29 (25%) in RPBE. In rev-vdW-DF2, all of them were too strong. RPBE's error is mostly that of NH₃ and two alkanes, which it binds too weakly or not at all. In rev-vdW-DF2, 7 differences between them of over 0.2 eV (0.61 on average) were 25% off, and 100% had the right sign. So rev-vdW-DF2 missed our pass mark (0.2 eV and 25%, with differences under 50% off and 85% right in sign). Trends between faces are barely tested. No measured case had a halogen, a precursor or a large ligand, or was on Mo or a compound.", "A random 75 early fragments were searched again, about three times as hard and from another seed. In rev-vdW-DF2 that found a state over 0.1 eV lower (3% of a mean formation energy) in 6 of them, by at most 0.8 eV. The larger ones among them had had about 50 to 65 starts on PET-MAD, where later ones have 112."], "first_starts_that_became_something_else_on_PET-MAD": {"PF* + F*": 42, "2 F* + P*": 1}, "formation_energy_eV": {"reaction": "2 HF(g) + PH3(g) → PF2* + 2.5 H2(g)", "rev-vdW-DF2": -1.12, "r²SCAN+rVV10": -1.14, "optB88-vdW": -1.27, "RPBE": -0.48, "range": "0.79 eV, 79% of their mean size (0.15 eV without RPBE)", "signs": "agree"}, "in_rev-vdW-DF2": {"bonded": "P to 1 Si", "bonds_to_the_slab_Å": {"P2–Si(s)": [2.34]}, "own_bonds_Å": {"F1–P2": 1.62, "P2–F3": 1.62}, "bader_charge_e": -0.33, "bader_charges_e": {"F1": -0.8, "P2": 1.26, "F3": -0.8}, "work_function_eV": {"clean": 4.74, "with_it": 5.0}, "largest_move_of_a_slab_atom_Å": 0.04, "wavenumbers_cm-1": "21 32 48 145 171 317 350 746 748", "poses_and_their_eV_above_it_on_the_structures_mesh": [["P to 1 Si", 0.0], ["P to 2 Si", 0.13]], "structure_Å": "F1 0.00 0.00 2.73; P2 -0.22 -1.53 2.27; F3 1.22 -2.10 2.75; Si(s) 0.18 -1.32 -0.02"}, "run_times": ["a search for a fragment's poses with the learned potential PET-MAD (111 atoms): 680 s on 16 vCPUs (AMD EPYC).", "relaxations with a learned potential, and not DFT (111 atoms): 19 s on one shared H100.", "rev-vdW-DF2 relaxation of a slab, 6 runs (108 to 111 atoms): 33 to 280 s each on 16 vCPUs (AMD EPYC, Intel Xeon).", "rev-vdW-DF2 single point on a slab, with a search for lower electronic states, 3 runs (108 to 111 atoms): 26 to 305 s each on 16 vCPUs (AMD EPYC).", "r²SCAN+rVV10 single point on a slab, with a search for lower electronic states, 2 runs (108 to 111 atoms): 128 to 165 s each on 16 vCPUs (AMD EPYC).", "optB88-vdW single point on a slab, with a search for lower electronic states, 2 runs (108 to 111 atoms): 46 to 47 s each on 16 vCPUs (AMD EPYC).", "RPBE single point on a slab, with a search for lower electronic states, 2 runs (108 to 111 atoms): 45 to 63 s each on 16 vCPUs (AMD EPYC).", "rev-vdW-DF2 force constants of an adsorbate by finite differences in the DFT code (111 atoms): 256 s on 16 vCPUs (AMD EPYC)."]}